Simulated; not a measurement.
{"formula": "La4CoO8", "space_group": "C2/c", "property": "Bader charges", "method": {"name": "r²SCAN+U (U = 2.3 eV on Co), with Bader's analysis of the density", "program": "our DFT code", "known_error": "In our tests on over 100 crystals, our DFT code's and VASP's mean charges of an element differed by 0.01 e in the median, and by about 0.3 e at most, in perchlorates, where our DFT code's match a calculation with all the electrons."}, "notes": ["Sites are numbered by element in the order of the structure's list, and are given only where an element's atoms differ by 0.05 e or more.", "A Bader charge is not an oxidation state: in a salt it's usually smaller, and in an alloy it also counts how the atoms share the space.", "Our own script averages the atoms' charges, and gives any maximum of the density on a bond between two like atoms of a non-metal or metalloid to those atoms.", "The remaining notes are on the crystal's structure and ground state.", "In our tests on oxides, the gap in r²SCAN with a U missed measured ones by 0.5 eV on average, and was about as often too wide as too narrow.", "r²SCAN+U can choose the wrong magnetic order, or give one to a crystal that really has none."], "caution": "The crystal's structure or ground state is in some doubt; see the notes after the results.", "structure": {"cell": {"a": 7.537, "b": 7.539, "c": 13.313, "beta": 106.32}, "sites": [["La", "8f", 0.1869, 0.1243, 0.1159], ["La", "8f", 0.1939, 0.3868, 0.617], ["Co", "4e", 0, 0.3729, 0.25], ["O", "4e", 0, 0.1311, 0.25], ["O", "4e", 0, 0.6143, 0.25], ["O", "8f", 0.0727, 0.3713, 0.4094], ["O", "8f", 0.1209, 0.102, 0.9386], ["O", "8f", 0.2437, 0.3719, 0.2541]], "relaxed_in": "r²SCAN+U (U = 2.3 eV on Co)", "starting_structure": "a calculated one from the Alexandria database"}, "values": {"mean_charges_e": {"La": 2.11, "Co": 1.58, "O": -1.25}, "charges_of_unlike_sites_e": {"O1": -1.17, "O2": -1.18, "O3": -1.3, "O4": -1.36, "O5": -1.18}, "mean_basin_volumes_Å3": {"La": 17.9, "Co": 6.5, "O": 12.9}}, "ground_state": {"method": "r²SCAN+U", "program": "our DFT code", "energy_above_hull_meV_per_atom": 63, "magnetic_order": "ferromagnetic", "kind_of_order_is_decided_in_this_method": false}, "notes_on_the_results": {"notes": ["The remaining notes are on the crystal's structure and ground state.", "The crystal's relaxation began in space group I4_1/amd with 26 atoms in the primitive cell, and didn't keep that symmetry.", "The magnetic order is undecided, since the lowest states are too close to rank with confidence.", "The gap depends on the order: in r²SCAN+U and on the same k-points, another state, with opposed spins and no net moment, has a gap that is 0.14 eV wider."]}, "run_times": {"this_property": ["Our DFT code, r²SCAN+U single point with Bader charges (52 atoms, 60 k-points, spin-polarised): 2.8 min on 16 vCPUs (AMD EPYC)."]}}